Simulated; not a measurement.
{"formula": "TlAlSiO4", "space_group": "Pnma", "property": "point defect", "of": {"defect": "Tl vacancy"}, "method": {"name": "DD-RSH-CAM supercell at one k-point, with the atoms held where r²SCAN left them after a search in PBEsol, and corrected for its size", "program": "VASP 6.6.1, with our DFT code for the band gap and the permittivities, and pydefect 0.10.1 for the correction"}, "notes": ["Charges from +1 to −1 were calculated, in a supercell of 56 atoms whose images lie 9.8 Å apart. There, at one mean-value k-point, away from Γ, VASP relaxed eight defect structures with PBEsol, and then, with r²SCAN, the best at each charge that the defect held. A relaxation stops, often at its first step in the second functional, once it is predicted to gain under 4 meV more in the first or 8 meV in the second, and that gain is counted. One that runs out of steps may have up to 50 meV left. The size correction (after Kumagai and Oba) uses a static permittivity of 10 to 23 by axis.", "In our tests on nine oxides of Zn, Cd or main-group metals, DD-RSH-CAM's gap was always wider than the measured one, by 0.7 eV on average. So this gap may be too wide, and levels may lie nearer one edge or both than is given.", "The remaining notes are on the crystal's structure and ground state.", "The gap in r²SCAN is typically 20 to 30% too narrow, by our tests.", "With spin–orbit coupling a gap in r²SCAN is usually too narrow, so it needn't be nearer the real one than the gap without."], "caution": "Some of these results are doubtful; see the notes after them.", "values": {"host_band_gap_eV": 6.31, "stable_charges": [0, -1], "further_charges_may_be_stable": true, "transition_levels": [{"charges": "0/-1", "above_valence_band_eV": 1.59, "below_conduction_band_eV": 4.72}]}, "structure": {"cell": {"a": 8.198, "b": 5.408, "c": 9.51}, "sites": [["Tl", "4c", 0.009, 0.25, 0.1834], ["Al", "4c", 0.3079, 0.25, 0.9124], ["Si", "4c", 0.2087, 0.25, 0.5731], ["O", "4c", 0.0148, 0.25, 0.562], ["O", "4c", 0.269, 0.25, 0.734], ["O", "8d", 0.2146, 0.5075, 0.9932]], "relaxed_in": "r²SCAN", "starting_structure": "a measured one from the Crystallography Open Database"}, "ground_state": {"method": "r²SCAN", "program": "our DFT code", "energy_above_hull_meV_per_atom": 0, "magnetic_order": "none"}, "notes_on_the_results": {"notes": ["VASP then ran DD-RSH-CAM on three of the defect's structures and on the perfect cell, with the atoms held. Those are the states that were stable in r²SCAN or might become so, and the hybrid hasn't tested any other charge. The valence-band top is the perfect cell's highest level, moved by r²SCAN's step from its k-point to the true top, and the gap of 6.3 eV is DD-RSH-CAM's by our DFT code. These values leave out spin–orbit coupling, which narrows the ground state's gap by 0.22 eV. DD-RSH-CAM's share of exact exchange falls from 100% at short range to 32% at long range, which is the inverse of the crystal's electronic permittivity, and is half way between at 0.4 Å.", "As the Fermi level rises through the gap, the defect's charge goes from 0 to −1. (0/−1) lies 1.59 eV above the valence-band top and 4.72 eV below the conduction-band bottom. No positive state was found to be stable in the gap (but no starting structure put a second hole into the first one's distortion).", "Counting from the valence-band top, the study from r²SCAN's energies, in HSE06's gap of 4.8 eV, has (0/−1) at 1.29 eV. That puts (0/−1) 3.53 eV below HSE06's conduction-band bottom. That study's energy at a charge of 0 isn't plain r²SCAN's, whose self-interaction tends to spread a carrier. The trapped hole's energy is taken from its orbital, as calculated in the same structure without that carrier.", "At a charge of −1, its 6 nearest O (at first 2.81 to 3.30 Å away) move about 0.05 Å outwards. At a charge of 0, with one unpaired electron and 51% of the atoms' spin on one Tl, its 6 nearest O (at first 2.81 to 3.30 Å away) move by up to 0.2 Å outwards and 0.2 Å inwards.", "At a charge of 0, DD-RSH-CAM leaves a force of 0.8 eV/Å, net of any in the perfect cell, on an atom, so that state might gain up to some tenths of an eV by relaxing. With self-interaction taken out, the study in r²SCAN traps a hole 1.29 eV from the valence-band top, at a charge of 0. Methods can differ by half an eV or more on such a carrier, even on one structure.", "At a charge of +1, r²SCAN's own state would be stable. It is left out, since this method can't put a further hole's energy on the same footing as the trapped first one's, so the defect may well turn positive.", "The remaining notes are on the crystal's structure and ground state.", "The crystal's relaxation began in space group P2_1/c with 28 atoms in the primitive cell, and ended within 0.03 Å of the higher symmetry of space group Pnma.", "Learned potentials relaxed some other structures of this formula and put them higher, and DFT didn't calculate them, so one may still be lower."], "on_the_method": {"known_error": "This sort of defect wasn't checked systematically, but donors' levels deeper than 0.1 eV were 0.4 eV from measured ones on average, and anion vacancies' 0.2 eV."}}, "run_times": {"this_property": ["Our DFT code, r²SCAN DFPT permittivity and Born charges with their ground state (28 atoms, 24 k-points, further k-points of its own for the field's response): 28 s on 16 vCPUs (AMD EPYC).", "Our DFT code, RPA@r²SCAN dielectric matrix at one q-point with its ground state (28 atoms, 2 k-points, 1,759 empty bands, 150 eV screening cutoff): 78 s on 16 vCPUs (Intel Xeon).", "Our DFT code, DD-RSH-CAM single point (28 atoms, 18 k-points): 2.5 min on 16 vCPUs (Intel Xeon).", "Our DFT code, DD-RSH-CAM's screened stand-in single point with band energies (28 atoms, 18 k-points, bands at 1 k-point): 3.8 min on 16 vCPUs (Intel Xeon).", "Our DFT code, r²SCAN single point (28 atoms, 24 k-points): 19 s on 4 vCPUs (Intel Xeon).", "Our DFT code, r²SCAN single point (28 atoms, 90 k-points): 19 s on 16 vCPUs (Intel Xeon).", "Our DFT code, HSE06 single point (28 atoms, 18 k-points): 2.0 min on 16 vCPUs (Intel Xeon).", "Our DFT code, r²SCAN single point with band energies (28 atoms, 54 k-points, bands at 4 k-points): 13 s on 16 vCPUs (Intel Xeon).", "Our DFT code, r²SCAN DFPT Γ-point phonons, permittivity and Born charges with their ground state (28 atoms, 24 k-points, further k-points of its own for the field's response): 62 s on 16 vCPUs (AMD EPYC).", "pydefect, finite-size charge corrections, 17 runs: 2 to 4 s each on 4 vCPUs, summing to 43 s.", "Its runs, timed or not, include those on the perfect crystal, and the semilocal search for the defect's structures."]}}